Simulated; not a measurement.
{"material": "amorphous Al₀.₇Y₀.₃O₁.₅ on monolayer MoTe₂", "family": "amorphous insulators on monolayer channels", "design": {"channel": "MoTe2", "host": "Al", "guest": "Y", "share": 0.3, "nitrogen": 0}, "what": "one periodic stack of amorphous Al₀.₇Y₀.₃O₁.₅ and monolayer MoTe₂, with two interfaces", "formula": "Al45Mo12Y19H8O100Te24", "method": "A stack is periodic, with one perfect trigonal prismatic sheet of 12 formula units between the two faces of a film of the insulator. The film was melted and quenched alone by the learned potential PET-MAD, with every mass set to 25 u, and four hydrogens on each face, which extra anions balance (two H₂O in an oxide). Restraints kept it within 21 Å, the anions apart, and each hydrogen on an anion near its face. That potential, with D3's dispersion, laid the sheet on the film and set the stack's height. Then r²SCAN+rVV10 relaxed its atoms for up to about eight steps at Γ, and r²SCAN at one other k-point lined up the sheet and the film's middle by the potentials at their atoms. The insulator's edges are medians over 6 cells of the glass alone, which PET-MAD quenched and r²SCAN relaxed. They are from PBE0 with 1/ε∞ of exact exchange, in one snapshot of PET-MAD's zero-point and 300 K vibrations. The sheet is cut from the 2H crystal, as r²SCAN+rVV10 relaxes that. Its edges are the free sheet's in HSE06, each moved as spin–orbit coupling moves r²SCAN's. The code is our DFT code, but for the crystal, the spin–orbit shifts and the glass's ε∞, which are VASP's.", "check_against_measurements": {"summary": "This method failed its check, against 20 barriers for holes by photoemission on MoS₂ and WS₂ of one or more layers. A change of insulator was 1.31 eV off (root mean square), where 0.5 was allowed and predicting no change gives 1.28. The values were 1.0 eV off, and the worst, one each of TiO₂ and ZnO, 2.5 eV. Three changes of channel on silica were 0.95 eV off, against 0.57. Six conduction edges by internal photoemission were from 0.4 eV too low to 1.4 eV too high. These figures are from before hydrogen was tethered to the anions in the melt. The channel's gap, which the barrier for electrons subtracts, is unchecked, as are the density, the permittivity and the bonds.", "properties": {}}, "caveats": ["The barriers rest on the dipoles of the film's faces, which the potential and the assumed amount of hydrogen set, and the standard errors leave that out. The potential feels no long-range field, and nothing keeps a film unpolarised. So a stack's barriers are for the film's middle, between faces whose own can differ by 2 eV. An insulator that is grown on a sheet may meet it quite differently, and its screening of the sheet's gap isn't included.", "A stack has a gap if r²SCAN gives it over 0.3 eV at its one k-point. The others are averaged in, and the mean is unsound if they are the majority.", "By our own rule, a cell is partly crystallised if its cations' strongest Bragg peak is over half a perfect crystal's. Glassy ones have 0.15 to 0.4 of it, and some lie between.", "The hybrid's gaps of these glasses can miss those of real films by about 2 eV either way. Silica's is 9.9 eV against a measured 8.9 (Afanas'ev and Stesmans, 2000).", "The quick quench leaves defects in some films, such as molecules of water, or silicon with under four anions."], "this_stack": {"electron_barrier_ev": 1.704, "hole_barrier_ev": 3.5, "r2scan_gap_at_one_k_point_ev": 1.524}, "mean_of_all_stacks": {"electron_barrier_ev": 2.07, "hole_barrier_ev": 3.133, "percent_with_a_gap": 100.0}, "partly_crystallised": false, "strongest_bragg_peak_of_the_cations": 0.218, "closest_pair_across_without_hydrogen": {"atoms": "Te–O", "angstrom": 3.16}, "hydrogens_on_no_anion": 0, "oxygens_with_two_or_more_hydrogens": 0, "quench_ps": 14.7, "structure_from_learned_potential": {"lattice_angstrom": [[12.271, 0.0, 0.0], [-6.135, 10.627, 0.0], [0.0, 0.0, 26.665]], "sites_fractional": [["Mo", 0.1536, 0.6823, 0.0714], ["Te", 0.8197, 0.3493, 0.0034], ["Te", 0.8199, 0.3476, 0.1382], ["Mo", 0.3195, 0.0145, 0.0725], ["Te", 0.9858, 0.6817, 0.0042], ["Te", 0.9867, 0.682, 0.1387], ["Mo", 0.1532, 0.1823, 0.0716], ["Te", 0.8196, 0.8485, 0.0039], ["Te", 0.8206, 0.8505, 0.1392], ["Mo", 0.3199, 0.5155, 0.0719], ["Te", 0.9869, 0.1812, 0.0032], ["Te", 0.9859, 0.1818, 0.1385], ["Mo", 0.4863, 0.8497, 0.0714], ["Te", 0.1538, 0.5154, 0.0041], ["Te", 0.1522, 0.5146, 0.1385], ["Mo", 0.4853, 0.3488, 0.0724], ["Te", 0.1538, 0.0148, 0.0051], ["Te", 0.1525, 0.0153, 0.1393], ["Mo", 0.6538, 0.6839, 0.0724], ["Te", 0.3201, 0.3498, 0.0041], ["Te", 0.3186, 0.3482, 0.1394], ["Mo", 0.8201, 0.0157, 0.071], ["Te", 0.4867, 0.6828, 0.0048], ["Te", 0.4862, 0.6832, 0.139], ["Mo", 0.653, 0.1819, 0.0709], ["Te", 0.3196, 0.849, 0.0039], ["Te", 0.3197, 0.8477, 0.1394], ["Mo", 0.8197, 0.5153, 0.0717], ["Te", 0.4843, 0.1819, 0.0049], ["Te", 0.4873, 0.1816, 0.139], ["Mo", 0.9862, 0.8489, 0.0718], ["Te", 0.652, 0.5165, 0.0057], ["Te", 0.6535, 0.516, 0.1392], ["Mo", 0.9863, 0.3479, 0.0708], ["Te", 0.6531, 0.0149, 0.0032], ["Te", 0.6536, 0.016, 0.1383], ["Al", 0.1802, 0.2007, 0.6076], ["O", 0.3229, 0.9176, 0.4028], ["Al", 0.1756, 0.6289, 0.634], ["O", 0.1573, 0.7647, 0.6437], ["O", 0.4506, 0.1649, 0.7033], ["O", 0.056, 0.3303, 0.3632], ["O", 0.3625, 0.2556, 0.6146], ["Al", 0.8544, 0.0374, 0.6154], ["O", 0.6281, 0.88, 0.7265], ["Al", 0.089, 0.9571, 0.4343], ["O", 0.5199, 0.9744, 0.3303], ["Al", 0.225, 0.7971, 0.442], ["O", 0.7402, 0.2661, 0.4869], ["Al", 0.83, 0.1213, 0.8445], ["O", 0.3994, 0.371, 0.7444], ["O", 0.8699, 0.5955, 0.4032], ["O", 0.5308, 0.0234, 0.7678], ["O", 0.1921, 0.2858, 0.4425], ["O", 0.2971, 0.9025, 0.7354], ["O", 0.0542, 0.1176, 0.722], ["O", 0.5324, 0.6154, 0.8955], ["O", 0.5848, 0.7169, 0.3168], ["O", 0.0501, 0.4877, 0.6569], ["Al", 0.0886, 0.339, 0.8236], ["Y", 0.2592, 0.1356, 0.848], ["Al", 0.1578, 0.7757, 0.7093], ["O", 0.3356, 0.7844, 0.821], ["O", 0.0066, 0.1733, 0.6192], ["O", 0.1929, 0.2372, 0.542], ["Al", 0.7733, 0.3717, 0.7523], ["O", 0.5889, 0.4159, 0.6623], ["Y", 0.3841, 0.4917, 0.8523], ["Al", 0.2746, 0.238, 0.4835], ["Al", 0.0764, 0.2183, 0.3991], ["O", 0.2374, 0.8642, 0.303], ["Al", 0.6968, 0.6486, 0.4616], ["Al", 0.4819, 0.7168, 0.3638], ["O", 0.4142, 0.6755, 0.5535], ["O", 0.0377, 0.6174, 0.3249], ["Al", 0.046, 0.2253, 0.6832], ["Al", 0.8896, 0.2538, 0.3844], ["O", 0.7677, 0.0992, 0.3665], ["O", 0.987, 0.8181, 0.57], ["O", 0.8219, 0.6523, 0.6467], ["O", 0.9416, 0.2778, 0.8508], ["O", 0.8348, 0.9276, 0.6643], ["O", 0.6782, 0.794, 0.8146], ["O", 0.7584, 0.107, 0.6292], ["O", 0.3425, 0.7255, 0.3542], ["O", 0.206, 0.514, 0.4789], ["Al", 0.4369, 0.6568, 0.6168], ["Al", 0.4775, 0.4188, 0.6212], ["O", 0.2, 0.4833, 0.853], ["Al", 0.0864, 0.7793, 0.3242], ["O", 0.5912, 0.2132, 0.8866], ["Al", 0.9993, 0.0866, 0.7826], ["Y", 0.6897, 0.9272, 0.3024], ["O", 0.9317, 0.4693, 0.7634], ["O", 0.2082, 0.3076, 0.6658], ["O", 0.4415, 0.2358, 0.5193], ["O", 0.0407, 0.8181, 0.7214], ["O", 0.0362, 0.0648, 0.385], ["O", 0.4361, 0.5237, 0.6434], ["O", 0.7484, 0.4913, 0.3247], ["O", 0.3995, 0.324, 0.8772], ["O", 0.7944, 0.4146, 0.5821], ["O", 0.5044, 0.2488, 0.4108], ["Al", 0.8259, 0.8785, 0.8433], ["O", 0.7882, 0.9969, 0.2354], ["O", 0.0655, 0.8782, 0.3727], ["O", 0.8523, 0.0087, 0.8767], ["O", 0.8361, 0.8998, 0.335], ["Al", 0.4441, 0.0186, 0.7136], ["Al", 0.8969, 0.5194, 0.3515], ["O", 0.7291, 0.2941, 0.6897], ["Al", 0.0691, 0.8898, 0.781], ["Al", 0.543, 0.4017, 0.7715], ["O", 0.714, 0.2333, 0.7866], ["O", 0.232, 0.0868, 0.4575], ["O", 0.6724, 0.4729, 0.8919], ["O", 0.5721, 0.4819, 0.5697], ["Al", 0.4098, 0.1587, 0.5779], ["Y", 0.6245, 0.8192, 0.5322], ["Y", 0.3205, 0.4934, 0.7126], ["O", 0.9411, 0.2762, 0.7013], ["Al", 0.5483, 0.3319, 0.8739], ["O", 0.6523, 0.0449, 0.8515], ["Y", 0.738, 0.6837, 0.3475], ["O", 0.9476, 0.3371, 0.5473], ["O", 0.1155, 0.6448, 0.422], ["Y", 0.73, 0.1032, 0.7237], ["O", 0.8103, 0.7403, 0.8754], ["Y", 0.8828, 0.3271, 0.6249], ["Al", 0.2989, 0.9028, 0.8054], ["Al", 0.5978, 0.0644, 0.6092], ["Al", 0.985, 0.6472, 0.45], ["Al", 0.5835, 0.268, 0.6658], ["Al", 0.0348, 0.4551, 0.7225], ["Y", 0.6835, 0.3905, 0.4178], ["Y", 0.1962, 0.5375, 0.39], ["O", 0.1368, 0.4215, 0.7603], ["O", 0.1226, 0.2137, 0.8187], ["O", 0.7281, 0.986, 0.4821], ["Y", 0.5304, 0.8506, 0.7977], ["Al", 0.6769, 0.8153, 0.6795], ["O", 0.3885, 0.5649, 0.3923], ["O", 0.9494, 0.9232, 0.7985], ["Al", 0.6021, 0.6676, 0.7736], ["O", 0.3881, 0.0456, 0.8364], ["O", 0.6629, 0.6727, 0.7129], ["Al", 0.0008, 0.9551, 0.3322], ["O", 0.9748, 0.9572, 0.4752], ["Al", 0.4682, 0.5267, 0.4355], ["O", 0.7698, 0.7315, 0.5198], ["O", 0.9456, 0.2045, 0.4385], ["O", 0.5546, 0.1884, 0.6075], ["Al", 0.6041, 0.006, 0.3871], ["O", 0.2949, 0.7866, 0.4964], ["Al", 0.8505, 0.3931, 0.5235], ["Al", 0.9096, 0.8767, 0.5302], ["O", 0.5867, 0.5393, 0.8101], ["O", 0.103, 0.0094, 0.8901], ["O", 0.6023, 0.8608, 0.3913], ["O", 0.4429, 0.6303, 0.7759], ["O", 0.0735, 0.0414, 0.2787], ["O", 0.3155, 0.6399, 0.657], ["O", 0.6053, 0.5397, 0.4049], ["O", 0.5733, 0.0588, 0.4418], ["O", 0.949, 0.7799, 0.2957], ["O", 0.151, 0.6387, 0.7332], ["Y", 0.1728, 0.8205, 0.5568], ["Y", 0.4158, 0.0918, 0.4539], ["O", 0.8516, 0.0835, 0.7819], ["O", 0.9223, 0.554, 0.5033], ["O", 0.1313, 0.807, 0.8141], ["O", 0.4091, 0.3983, 0.477], ["O", 0.6996, 0.468, 0.7445], ["O", 0.5308, 0.0027, 0.6669], ["Al", 0.6766, 0.0954, 0.4929], ["Al", 0.3553, 0.8759, 0.3411], ["Al", 0.7088, 0.5615, 0.6901], ["O", 0.0939, 0.815, 0.4671], ["O", 0.1971, 0.0454, 0.7748], ["O", 0.5583, 0.6579, 0.4752], ["O", 0.7895, 0.7691, 0.4196], ["Y", 0.2637, 0.1688, 0.7079], ["O", 0.68, 0.4943, 0.4869], ["O", 0.8488, 0.3702, 0.3781], ["O", 0.5949, 0.7792, 0.6223], ["Al", 0.2753, 0.643, 0.5211], ["O", 0.3186, 0.0044, 0.5627], ["Y", 0.1497, 0.6188, 0.8126], ["Y", 0.0832, 0.3187, 0.5033], ["O", 0.8386, 0.9474, 0.5641], ["O", 0.5312, 0.2816, 0.809], ["Y", 0.7945, 0.5896, 0.5666], ["Y", 0.9791, 0.8666, 0.6511], ["Al", 0.5622, 0.1438, 0.8191], ["O", 0.1467, 0.0583, 0.6391], ["Al", 0.6563, 0.5983, 0.8746], ["Al", 0.5297, 0.4018, 0.5135], ["O", 0.594, 0.0151, 0.5486], ["O", 0.1717, 0.633, 0.5691], ["Y", 0.8275, 0.9628, 0.4204], ["H", 0.8765, 0.024, 0.2329], ["H", 0.7087, 0.4341, 0.2973], ["H", 0.9459, 0.7865, 0.2597], ["H", 0.1553, 0.0557, 0.2698], ["H", 0.6748, 0.2508, 0.9007], ["H", 0.8781, 0.7416, 0.8942], ["H", 0.6311, 0.025, 0.8866], ["H", 0.0372, 0.0295, 0.8965]]}, "structure_after_r2scan": {"lattice_angstrom": [[12.271, 0.0, 0.0], [-6.135, 10.627, 0.0], [0.0, 0.0, 26.665]], "sites_fractional": [["Mo", 0.1671, 0.7535, 0.0727], ["Te", 0.8332, 0.418, 0.005], ["Te", 0.8326, 0.4167, 0.1411], ["Mo", 0.3345, 0.0843, 0.0727], ["Te", 0.9987, 0.7501, 0.0052], ["Te", 0.001, 0.7519, 0.1408], ["Mo", 0.1665, 0.2543, 0.0733], ["Te", 0.8325, 0.9168, 0.0055], ["Te", 0.8352, 0.9176, 0.1413], ["Mo", 0.3354, 0.5859, 0.0731], ["Te", 0.9995, 0.2506, 0.0052], ["Te", 0.9994, 0.2509, 0.1413], ["Mo", 0.4977, 0.9166, 0.0731], ["Te", 0.1664, 0.5843, 0.0062], ["Te", 0.1663, 0.5849, 0.1397], ["Mo", 0.4981, 0.4178, 0.0733], ["Te", 0.1665, 0.0863, 0.0065], ["Te", 0.1666, 0.0848, 0.1396], ["Mo", 0.6667, 0.7541, 0.074], ["Te", 0.3331, 0.4192, 0.0052], ["Te", 0.3331, 0.4192, 0.141], ["Mo", 0.8357, 0.0836, 0.0735], ["Te", 0.5007, 0.7523, 0.0053], ["Te", 0.4997, 0.7528, 0.1415], ["Mo", 0.6667, 0.2529, 0.0728], ["Te", 0.3337, 0.9184, 0.0046], ["Te", 0.3329, 0.9182, 0.1409], ["Mo", 0.8349, 0.5839, 0.0736], ["Te", 0.4994, 0.2531, 0.0058], ["Te", 0.4997, 0.2512, 0.1404], ["Mo", 0.9983, 0.916, 0.0727], ["Te", 0.6677, 0.5873, 0.0076], ["Te", 0.6668, 0.5849, 0.1406], ["Mo", 0.9976, 0.4156, 0.073], ["Te", 0.6676, 0.0838, 0.0065], ["Te", 0.6671, 0.0847, 0.1399], ["Al", 0.1787, 0.1836, 0.607], ["O", 0.3167, 0.9019, 0.4021], ["Al", 0.1738, 0.6139, 0.6341], ["O", 0.1543, 0.7491, 0.6437], ["O", 0.4485, 0.1485, 0.7033], ["O", 0.0508, 0.3175, 0.363], ["O", 0.361, 0.2389, 0.6138], ["Al", 0.8514, 0.0194, 0.6151], ["O", 0.6266, 0.865, 0.7264], ["Al", 0.0846, 0.9452, 0.432], ["O", 0.5159, 0.9585, 0.3309], ["Al", 0.2188, 0.7787, 0.4402], ["O", 0.7375, 0.244, 0.4885], ["Al", 0.8282, 0.1071, 0.8441], ["O", 0.3975, 0.3547, 0.7453], ["O", 0.8654, 0.5829, 0.4037], ["O", 0.5277, 0.0062, 0.768], ["O", 0.1888, 0.2724, 0.4416], ["O", 0.2941, 0.8866, 0.7349], ["O", 0.0528, 0.1021, 0.7222], ["O", 0.5273, 0.6027, 0.8959], ["O", 0.5806, 0.7073, 0.3142], ["O", 0.0481, 0.4716, 0.6563], ["Al", 0.0861, 0.3226, 0.8229], ["Y", 0.257, 0.1174, 0.8489], ["Al", 0.154, 0.7593, 0.7095], ["O", 0.3336, 0.7667, 0.8195], ["O", 0.0047, 0.1543, 0.6186], ["O", 0.1918, 0.2217, 0.5413], ["Al", 0.7696, 0.3546, 0.7519], ["O", 0.5865, 0.3993, 0.661], ["Y", 0.3799, 0.4744, 0.8536], ["Al", 0.2729, 0.2239, 0.4818], ["Al", 0.0714, 0.2053, 0.3986], ["O", 0.2375, 0.8553, 0.3012], ["Al", 0.6967, 0.6336, 0.4595], ["Al", 0.4784, 0.7047, 0.3619], ["O", 0.4127, 0.6605, 0.5532], ["O", 0.0292, 0.6133, 0.3217], ["Al", 0.0441, 0.2083, 0.6825], ["Al", 0.8849, 0.243, 0.385], ["O", 0.7625, 0.0871, 0.3684], ["O", 0.9861, 0.802, 0.5696], ["O", 0.8176, 0.6358, 0.6463], ["O", 0.9392, 0.2641, 0.8495], ["O", 0.8327, 0.9114, 0.6647], ["O", 0.6768, 0.7779, 0.8146], ["O", 0.7561, 0.09, 0.6284], ["O", 0.3371, 0.7112, 0.3543], ["O", 0.2048, 0.4992, 0.4785], ["Al", 0.4351, 0.6409, 0.6165], ["Al", 0.4752, 0.4026, 0.6199], ["O", 0.1974, 0.4672, 0.8518], ["Al", 0.085, 0.775, 0.3209], ["O", 0.5857, 0.1949, 0.888], ["Al", 0.9961, 0.0695, 0.7827], ["Y", 0.6864, 0.9224, 0.3014], ["O", 0.9277, 0.4516, 0.7621], ["O", 0.2061, 0.2913, 0.6651], ["O", 0.4379, 0.2214, 0.5186], ["O", 0.038, 0.8029, 0.7215], ["O", 0.0301, 0.051, 0.3852], ["O", 0.4331, 0.5068, 0.6426], ["O", 0.7466, 0.4849, 0.3236], ["O", 0.3947, 0.3064, 0.8783], ["O", 0.7898, 0.3971, 0.5816], ["O", 0.4978, 0.2292, 0.4127], ["Al", 0.8236, 0.8624, 0.8438], ["O", 0.8002, 0.0303, 0.2426], ["O", 0.0614, 0.869, 0.3702], ["O", 0.8515, 0.9948, 0.8756], ["O", 0.8308, 0.8897, 0.3336], ["Al", 0.4417, 0.0021, 0.7138], ["Al", 0.8951, 0.5117, 0.3512], ["O", 0.7257, 0.2773, 0.6892], ["Al", 0.0663, 0.8735, 0.7817], ["Al", 0.5402, 0.3849, 0.7734], ["O", 0.7095, 0.2162, 0.7861], ["O", 0.2283, 0.0729, 0.4556], ["O", 0.6655, 0.457, 0.8963], ["O", 0.5695, 0.4662, 0.5681], ["Al", 0.4073, 0.1423, 0.5767], ["Y", 0.623, 0.8014, 0.5319], ["Y", 0.3194, 0.4782, 0.7127], ["O", 0.9388, 0.2589, 0.7004], ["Al", 0.5446, 0.3153, 0.877], ["O", 0.6503, 0.031, 0.8517], ["Y", 0.7332, 0.6758, 0.3445], ["O", 0.9485, 0.3256, 0.5477], ["O", 0.1088, 0.625, 0.4209], ["Y", 0.7271, 0.0865, 0.7234], ["O", 0.8066, 0.7253, 0.8774], ["Y", 0.88, 0.3109, 0.6247], ["Al", 0.2969, 0.8854, 0.8049], ["Al", 0.5943, 0.0458, 0.6091], ["Al", 0.9803, 0.6306, 0.4499], ["Al", 0.5802, 0.2513, 0.6652], ["Al", 0.0328, 0.4393, 0.722], ["Y", 0.6724, 0.3797, 0.4118], ["Y", 0.195, 0.52, 0.3911], ["O", 0.1349, 0.4049, 0.7593], ["O", 0.1192, 0.1963, 0.819], ["O", 0.7251, 0.9679, 0.4824], ["Y", 0.5291, 0.8342, 0.7979], ["Al", 0.675, 0.7985, 0.6801], ["O", 0.3881, 0.5529, 0.391], ["O", 0.9451, 0.9059, 0.798], ["Al", 0.5999, 0.6494, 0.7748], ["O", 0.3858, 0.0281, 0.836], ["O", 0.6589, 0.6549, 0.7134], ["Al", 0.9969, 0.9478, 0.3295], ["O", 0.9715, 0.9418, 0.4744], ["Al", 0.4662, 0.5137, 0.4344], ["O", 0.7713, 0.7144, 0.5176], ["O", 0.9427, 0.1936, 0.4387], ["O", 0.5504, 0.1697, 0.607], ["Al", 0.599, 0.9894, 0.388], ["O", 0.2902, 0.7689, 0.4944], ["Al", 0.8464, 0.3752, 0.5231], ["Al", 0.909, 0.86, 0.5293], ["O", 0.5856, 0.5227, 0.812], ["O", 0.0999, 0.9776, 0.8873], ["O", 0.5997, 0.8457, 0.391], ["O", 0.4414, 0.6132, 0.7757], ["O", 0.0684, 0.0544, 0.2812], ["O", 0.3136, 0.6238, 0.6567], ["O", 0.6018, 0.5263, 0.4022], ["O", 0.5651, 0.0361, 0.4434], ["O", 0.9571, 0.7891, 0.2903], ["O", 0.1478, 0.6221, 0.7328], ["Y", 0.1702, 0.804, 0.5558], ["Y", 0.4093, 0.0714, 0.4559], ["O", 0.8491, 0.0684, 0.7814], ["O", 0.9189, 0.5371, 0.5033], ["O", 0.1296, 0.7897, 0.8132], ["O", 0.4074, 0.3838, 0.4751], ["O", 0.6945, 0.4498, 0.7442], ["O", 0.5288, 0.9865, 0.6671], ["Al", 0.6715, 0.0753, 0.4937], ["Al", 0.3509, 0.8621, 0.3405], ["Al", 0.7045, 0.544, 0.6898], ["O", 0.0897, 0.7987, 0.4654], ["O", 0.1943, 0.0294, 0.7752], ["O", 0.558, 0.6421, 0.4747], ["O", 0.7849, 0.7554, 0.4173], ["Y", 0.2611, 0.1523, 0.7083], ["O", 0.6763, 0.4776, 0.4842], ["O", 0.8454, 0.3605, 0.3772], ["O", 0.5933, 0.7617, 0.6226], ["Al", 0.2737, 0.6284, 0.5206], ["O", 0.3175, 0.9896, 0.5577], ["Y", 0.147, 0.6016, 0.8129], ["Y", 0.081, 0.3032, 0.5037], ["O", 0.8359, 0.9269, 0.5644], ["O", 0.529, 0.2661, 0.8114], ["Y", 0.7909, 0.5722, 0.5659], ["Y", 0.9767, 0.8492, 0.6507], ["Al", 0.56, 0.1272, 0.8201], ["O", 0.1461, 0.0414, 0.6388], ["Al", 0.652, 0.5833, 0.878], ["Al", 0.5275, 0.3866, 0.5117], ["O", 0.5888, 0.9928, 0.5492], ["O", 0.1718, 0.6192, 0.5691], ["Y", 0.8234, 0.9483, 0.4195], ["H", 0.8892, 0.0585, 0.2435], ["H", 0.7151, 0.4371, 0.2931], ["H", 0.9515, 0.791, 0.2543], ["H", 0.1313, 0.0558, 0.2595], ["H", 0.6633, 0.2234, 0.9061], ["H", 0.8748, 0.7289, 0.8969], ["H", 0.6297, 0.0107, 0.8868], ["H", 0.0382, 0.9984, 0.8995]]}, "definitions": "The barrier for holes is the channel's valence edge less the insulator's, and that for electrons is the insulator's conduction edge less the channel's. By our own rule, the glass's valence edge passes over one filled level for every 20 anions, which in oxides usually puts it 0.2 to 0.7 eV under the highest, and with nitrogen can put it further. Its conduction edge passes over up to as many empty levels that are spread over fewer than ten atoms.", "run_times": ["r²SCAN and HSE06 on the channel in our DFT code, 2 runs (3 to 12 atoms): 17 to 235 s each on 16 vCPUs (AMD EPYC, Intel Xeon).", "melt, quench and vibrations of the glass with PET-MAD, 6 runs (115 atoms): 1,015 to 2,264 s each on 4 vCPUs (AMD EPYC, Intel Xeon).", "r²SCAN relaxation of the glass in our DFT code, 6 runs (115 atoms): 102 to 998 s each on 16 vCPUs (AMD EPYC, Intel Xeon).", "levels of the glass in our DFT code, once with HSE06 and twice with dielectric-dependent PBE0, 6 runs (115 atoms): 194 to 282 s each on 16 vCPUs (AMD EPYC, Intel Xeon).", "melt and quench of the film with PET-MAD, 16 runs (172 atoms): 1,478 to 4,420 s each on 4 vCPUs (AMD EPYC, Intel Xeon).", "relaxation of the sheet on the film with PET-MAD and D3, 16 runs (208 atoms): 349 to 1,325 s each on 4 vCPUs (AMD EPYC, Intel Xeon).", "r²SCAN+rVV10 relaxation of the stack in our DFT code, 16 runs (208 atoms): 93 to 242 s each on 16 vCPUs (AMD EPYC, Intel Xeon)."]}